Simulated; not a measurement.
{"formula": "MnGeOSe", "space_group": "P4/nmm", "property": "shifts of the vibrations at Γ with pressure", "method": {"name": "harmonic modes at Γ, from force constants by displacements in r²SCAN+rVV10, in cells with 2% less and more volume, with the shape and atoms relaxed, in the same magnetic order", "program": "The DFT code, with our own scripts for the modes and their slopes", "known_error": "We haven't tested a magnet's slopes against measurement, but in 14 insulators without moments, half of 62 measured slopes, all under 10 cm⁻¹ per GPa, were met within 0.4."}, "notes": ["A Grüneisen parameter is −d ln ν/d ln V, and a slope is that times the frequency over the bulk modulus, both at zero pressure and 0 K.", "A line whose frequency is imaginary or zero is given no shift.", "Under 50 cm⁻¹ neither a Grüneisen parameter nor a slope counts as a value, since a small error in the forces can change them much.", "In our tests, two codes' Grüneisen parameters differed by up to 0.15 for lines above 170 cm⁻¹, and mostly by up to 0.4 for those from 90 to 150, and none under 90 was compared. For a line near 90 cm⁻¹ that pressure softens fast, they were −5.9 and −4.4.", "Polar modes are taken at their transverse frequencies.", "The magnetic order lowers the symmetry, and so splits some lines. Their means are given.", "A negative frequency is an imaginary one.", "The remaining notes are on the crystal's structure and ground state.", "Without a U, the gap in r²SCAN+rVV10 of a compound with moments on an open d shell can be several times too narrow.", "r²SCAN+rVV10 can choose the wrong magnetic order, or give one to a crystal that really has none."], "caution": "Some of these results are doubtful; see the notes after them.", "structure": {"origin_choice": 2, "cell": {"a": 5.068, "c": 6.563}, "sites": [["Mn", "2c", 0.25, 0.25, 0.1238], ["Ge", "2c", 0.25, 0.25, 0.6788], ["O", "2c", 0.25, 0.25, 0.4208], ["Se", "2a", 0.75, 0.25, 0]], "relaxed_in": "r²SCAN+rVV10", "starting_structure": "a calculated one from the Open Quantum Materials Database"}, "values": {"highest_mode_slope_cm-1_per_GPa": 3.0, "highest_mode_gruneisen_parameter": 0.17, "least_gruneisen_parameter_of_modes_from_50_cm-1": -1.5, "modes": [{"frequency_cm-1": -26, "symmetry": "Eu", "allowed_in": "infrared", "gruneisen_parameter": null, "slope_cm-1_per_GPa": null, "kinetic_energy_and_motion": "O 86%; turns GeO groups"}, {"frequency_cm-1": 37, "symmetry": "Eg", "allowed_in": "Raman", "gruneisen_parameter": null, "slope_cm-1_per_GPa": null, "kinetic_energy_and_motion": "Ge 75%, O 24%; shifts GeO groups"}, {"frequency_cm-1": 69, "symmetry": "Eu", "allowed_in": "infrared", "gruneisen_parameter": 0.1, "slope_cm-1_per_GPa": 0.1, "kinetic_energy_and_motion": "Ge 53%, Se 20%, Mn 20%; shifts GeO groups"}, {"frequency_cm-1": 70, "symmetry": "B1g", "allowed_in": "Raman", "gruneisen_parameter": 1.6, "slope_cm-1_per_GPa": 2.5, "kinetic_energy_and_motion": "Se 100%"}, {"frequency_cm-1": 79, "symmetry": "Eg", "allowed_in": "Raman", "gruneisen_parameter": -0.1, "slope_cm-1_per_GPa": -0.2, "kinetic_energy_and_motion": "Mn 67%, Se 32%"}, {"frequency_cm-1": 81, "symmetry": "A1g", "allowed_in": "Raman", "gruneisen_parameter": 0.8, "slope_cm-1_per_GPa": 1.3, "kinetic_energy_and_motion": "Ge 49%, Mn 42%; shifts GeO groups"}, {"frequency_cm-1": 107, "symmetry": "A2u", "allowed_in": "infrared", "gruneisen_parameter": 1.0, "slope_cm-1_per_GPa": 2.4, "kinetic_energy_and_motion": "Se 64%, Ge 23%"}, {"frequency_cm-1": 122, "symmetry": "Eg", "allowed_in": "Raman", "gruneisen_parameter": -1.5, "slope_cm-1_per_GPa": -4.1, "kinetic_energy_and_motion": "O 74%, Ge 22%; turns GeO groups"}, {"frequency_cm-1": 163, "symmetry": "Eu", "allowed_in": "infrared", "gruneisen_parameter": 2.5, "slope_cm-1_per_GPa": 9.1, "kinetic_energy_and_motion": "Mn 55%, Se 44%"}, {"frequency_cm-1": 192, "symmetry": "Eg", "allowed_in": "Raman", "gruneisen_parameter": 2.22, "slope_cm-1_per_GPa": 9.4, "kinetic_energy_and_motion": "Se 64%, Mn 33%"}, {"frequency_cm-1": 273, "symmetry": "A2u", "allowed_in": "infrared", "gruneisen_parameter": 1.08, "slope_cm-1_per_GPa": 6.5, "kinetic_energy_and_motion": "Mn 64%, Ge 33%"}, {"frequency_cm-1": 292, "symmetry": "A1g", "allowed_in": "Raman", "gruneisen_parameter": 1.09, "slope_cm-1_per_GPa": 7.0, "kinetic_energy_and_motion": "Mn 58%, Ge 39%"}, {"frequency_cm-1": 827, "symmetry": "A2u", "allowed_in": "infrared", "gruneisen_parameter": 0.15, "slope_cm-1_per_GPa": 2.7, "kinetic_energy_and_motion": "O 88%; stretches Ge–O"}, {"frequency_cm-1": 833, "symmetry": "A1g", "allowed_in": "Raman", "gruneisen_parameter": 0.17, "slope_cm-1_per_GPa": 3.0, "kinetic_energy_and_motion": "O 87%; stretches Ge–O"}], "bulk_modulus_GPa": 46, "percent_change_of_axes_for_1_percent_of_volume": {"a": 0.38, "c": 0.24}}, "ground_state": {"method": "r²SCAN+rVV10", "program": "dft", "energy_above_hull_meV_per_atom": 444, "magnetic_order": "antiferromagnetic"}, "notes_on_the_results": {"notes": ["The lowest frequency is too near zero to tell whether the crystal would distort, since for such a vibration a real one under 60 cm⁻¹ can't be told from an imaginary one.", "Its harmonic spectrum, by frozen waves, has a mode of 114i cm⁻¹ at M, so the crystal may distort at 0 K, and all of this is for the undistorted structure.", "The remaining notes are on the crystal's structure and ground state.", "Another structure of this formula, one from OQMD in space group Pca2_1, lies 267 meV per atom below the crystal.", "In its magnetic order, a distortion strains the crystal by up to 0.2%, which is averaged out in the structure that is given."]}, "run_times": {"this_property": ["r²SCAN+rVV10 relaxation in a fixed cell, 8 runs (16 atoms, 108 k-points, spin-polarised): from 17 s (1 step) to 33 s (3 steps) on 16 vCPUs (AMD EPYC), summing to 3.3 min.", "r²SCAN+rVV10 finite-difference Γ-point phonons with their ground state, 4 runs (16 atoms, spin-polarised): from 5.6 min (72 k-points) to 19 min (250 k-points) on 16 vCPUs (Intel Xeon), summing to 60 min.", "Together these used 17 vCPU-hours."]}}